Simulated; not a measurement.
{"formula": "Mo2SBr2", "space_group": "Cmcm", "property": "one free layer's structure and bands, and the energy to peel it off the crystal", "method": {"name": "r²SCAN+rVV10, with HSE06 for the gap that is marked so", "program": "dft", "known_error": "In our tests its exfoliation energies lay within the wide scatter of measurements for three crystals and 35% under the one measurement for a fourth, the gaps of 11 monolayers were on average a fifth narrower than tunnelling spectra give on a substrate (which itself narrows them), and the ionisation energies of three dichalcogenides were within 0.15 eV of the usual values on a substrate, so that with the narrow gaps their affinities came out 0.4 to 0.6 eV too large, while wide-gap BN's ionisation energy was 1.5 eV too small. Those tests were all without HSE06."}, "notes": ["X lies along the layer's a, and Y along its b.", "The layer's values leave out spin–orbit coupling.", "The shortest contact between the crystal's layers is Br–Br.", "The layer was relaxed with about 14 Å of vacuum between its images, keeping its symmetry, and wasn't tested for distortions or unstable vibrations. Its cell is converged to about 0.3% by its stress, with any steps made between relaxations in fixed cells.", "The space group and the ground state are the bulk crystal's, as are the sizes of the errors in the later notes, though their warnings about the method hold for the layer too.", "The remaining notes are on the crystal's structure and ground state.", "The gap in r²SCAN+rVV10 is typically 20 to 30% too narrow, by our tests."], "caution": "Some of these results are doubtful; see the notes after them.", "structure": {"free_layer": {"layer_group_in_its_standard_setting": "pmam", "cell": {"a": 6.63, "b": 11.964, "gamma": 90.0}, "columns": ["element", "x", "y", "height_Å"], "atoms": [["Mo", 0.4155, 0.101, -1.318], ["Mo", 0.4155, 0.399, -1.318], ["Mo", 0.5845, 0.601, -1.318], ["Mo", 0.5845, 0.899, -1.318], ["Mo", 0.2455, 0.5613, 0.0], ["Mo", 0.2455, 0.9387, 0.0], ["Mo", 0.7545, 0.0613, 0.0], ["Mo", 0.7545, 0.4387, 0.0], ["Mo", 0.4155, 0.101, 1.318], ["Mo", 0.4155, 0.399, 1.318], ["Mo", 0.5845, 0.601, 1.318], ["Mo", 0.5845, 0.899, 1.318], ["S", 0.1166, 0.1282, 0.0], ["S", 0.1166, 0.3718, 0.0], ["S", 0.4114, 0.75, 0.0], ["S", 0.5886, 0.25, 0.0], ["S", 0.8834, 0.6282, 0.0], ["S", 0.8834, 0.8718, 0.0], ["Br", 0.2982, 0.25, -3.149], ["Br", 0.7018, 0.75, -3.149], ["Br", 0.2449, 0.5649, -2.631], ["Br", 0.2449, 0.9351, -2.631], ["Br", 0.7551, 0.0649, -2.631], ["Br", 0.7551, 0.4351, -2.631], ["Br", 0.2449, 0.5649, 2.631], ["Br", 0.2449, 0.9351, 2.631], ["Br", 0.7551, 0.0649, 2.631], ["Br", 0.7551, 0.4351, 2.631], ["Br", 0.2982, 0.25, 3.149], ["Br", 0.7018, 0.75, 3.149]], "relaxed_in": "r²SCAN+rVV10"}, "bulk_crystal": {"cell": {"a": 17.407, "b": 6.619, "c": 11.976}, "sites": [["Mo", "8f", 0, 0.2451, 0.0611], ["Mo", "16h", 0.0757, 0.4155, 0.601], ["S", "4c", 0, 0.4107, 0.25], ["S", "8f", 0, 0.1165, 0.6284], ["Br", "8g", 0.1804, 0.7038, 0.25], ["Br", "16h", 0.1511, 0.2443, 0.0647]], "relaxed_in": "r²SCAN+rVV10", "starting_structure": "a calculated one from the Materials Project"}}, "values": {"exfoliation_energy_meV_per_Å2": 15.3, "exfoliation_energy_meV_per_atom": 41, "layer_band_gap_eV": 1.22, "layer_gap_is_direct": true, "layer_valence_top_at": "X", "layer_conduction_bottom_at": "X", "layer_band_gap_hse06_eV": 1.81, "layer_ionisation_energy_eV": 5.06, "layer_electron_affinity_eV": 3.84, "layer_magnetic_order": "none", "layer_thickness_between_outermost_nuclei_Å": 6.3, "layer_strain_when_freed_percent": {"least": -0.1, "greatest": 0.2}, "layer_spacing_in_the_crystal_Å": 8.7, "shortest_contact_between_layers_Å": 3.69}, "ground_state": {"method": "r²SCAN+rVV10", "program": "dft", "energy_above_hull_meV_per_atom": 0, "magnetic_order": "none"}, "notes_on_the_results": {"notes": ["Where the edges lie is less sure than the gap, since other valleys may come close.", "In HSE06, by the DFT code, at the same positions and without spin–orbit coupling, the layer's gap is 1.81 eV, direct or nearly so. The crystal's gap in HSE06 is 1.79 eV."]}, "run_times": {"this_property": ["r²SCAN+rVV10 single point, 9 runs (30 atoms, 32 k-points): 9 to 15 s each on 16 vCPUs (AMD EPYC), summing to 1.8 min.", "r²SCAN+rVV10 single point, 2 runs (30 atoms, 8 k-points, cell with vacuum): 37 to 45 s each on 4 vCPUs (AMD EPYC).", "r²SCAN+rVV10 relaxation in a fixed cell, 4 runs (30 atoms, 8 k-points, cell with vacuum): from 20 s (5 steps) to 30 s (6 steps) on 16 vCPUs (AMD EPYC), summing to 1.7 min.", "r²SCAN+rVV10 single point with band energies, 2 runs (30 atoms, 8 k-points, cell with vacuum): 18 s (bands at 8 k-points) and 87 s (bands at 44 k-points) on 16 vCPUs.", "HSE06 single point (30 atoms, 4 k-points, cell with vacuum): 28 s on 32 vCPUs (AMD EPYC).", "HSE06 single point with band energies (30 atoms, 12 k-points, bands at 2 k-points): 28 s on 32 vCPUs (AMD EPYC).", "Together these used 2.0 vCPU-hours."]}}